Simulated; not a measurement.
{"formula": "TiW", "space_group": "Pmmn", "property": "surface energy and work function", "of": {"face": "(0 1 1)", "terminations": ["TiW, with 2 W at 0.95 Å beneath it as cut", "2 Ti, with TiW at 1.07 Å beneath it as cut"]}, "method": {"name": "r²SCAN on a slab", "program": "dft", "known_error": "In our r²SCAN tests, work functions were 0.2 eV too low on average and up to 0.7 (37 faces of 16 crystals), and five elements' mean surface energies within 21% of measurement; compounds' are untested."}, "notes": ["The surface stress is rough: in our test on one face of a metal, it went from 0.8 to 1.9 N/m with the mesh and the thickness.", "The slab's two sides differ, so its energy and stress are their means, and any pair of numbers is in the order of the terminations.", "The slab is bare and stoichiometric. A learned potential (PET-OMat) chose its cut and starting positions, from which r²SCAN relaxed it, with its middle held. A reconstruction may have been missed, and no other thickness was tried.", "The values leave out spin–orbit coupling."], "values": {"mean_surface_energy_J_per_m2": 2.7, "work_function_eV": [3.86, 3.43], "mean_tensile_surface_stress_averaged_over_directions_N_per_m": 2.6, "outer_atoms_move_out_from_slab_middle_A": [{"W": -0.22, "Ti": 0.01}, {"Ti": -0.18}]}, "structure": {"origin_choice": 2, "cell": {"a": 3.167, "b": 4.487, "c": 9.157}, "sites": [["Ti", "2a", 0.25, 0.25, 0.0235], ["Ti", "2b", 0.25, 0.75, 0.2525], ["W", "2a", 0.25, 0.25, 0.4944], ["W", "2b", 0.25, 0.75, 0.7412]], "relaxed_in": "r²SCAN", "starting_structure": "a calculated one from the Open Quantum Materials Database", "slab": {"atoms": 24, "thickness_A": 12.1, "surface_cell": {"a": 3.17, "b": 10.2, "gamma": 90.0}}}, "ground_state": {"method": "r²SCAN", "program": "dft", "energy_above_hull_meV_per_atom": 52, "magnetic_order": "none"}, "notes_on_the_results": {"notes": ["The cut breaks 31.0 Ti–W (2.75 to 3.42 Å), 18.6 Ti–Ti (2.78 to 3.07 Å) and 12.4 W–W (2.75 to 3.18 Å) bonds per nm², for the two new faces together.", "Another cut of this face gives 2.51 J/m².", "The remaining notes are on the crystal's structure and ground state.", "Another structure of this formula, one from OQMD in space group Cmmm, lies 7 meV per atom below the crystal."]}, "run_times": {"this_property": ["The learned potential PET-OMat, first guess at the structure, which DFT may not use (8 atoms): 7 s on 4 vCPUs (AMD EPYC).", "The learned potential PET-OMat, screening and relaxations of candidate slabs, 3 runs (at most 112 atoms): from 26 s (1 face) to 2.7 min (12 faces) on 16 vCPUs, summing to 3.9 min.", "r²SCAN relaxation in a fixed cell, 4 runs (cell with vacuum): from 35 s (24 atoms, 48 k-points, 7 steps) to 2.7 min (24 atoms, 48 k-points, 6 steps) on 16 vCPUs, summing to 5.0 min.", "r²SCAN single point, 7 runs: from 9 s (8 atoms, 1,620 k-points) to 58 s (24 atoms, 108 k-points, cell with vacuum) on 16 vCPUs, summing to 4.0 min.", "Together these used 3.4 vCPU-hours.", "These runs were for 4 cuts of its faces together."]}}